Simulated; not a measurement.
{"formula": "C4H10N4O2", "space_group": "C2/c", "property": "electric field gradients and quadrupole couplings", "method": {"name": "r²SCAN+rVV10", "program": "dft", "known_error": "In our tests on 74 crystals, 83 quadrupole couplings of various elements lay typically 10% from the measured ones, and within 25% four times in five, though small ones can be far off."}, "notes": ["The gradients are for atoms at rest. Vzz is the tensor's principal value of largest size. A coupling is the size of eQVzz/h, for the isotope's tabulated quadrupole moment Q (Stone, IAEA, INDC(NDS)-0833, 2021). A site's number counts its element's sites in the structure's order.", "Our tests had no ²H, and no ¹⁴N in a molecule. Where water or a CH₃, NH₃ or NH₄ group turns, a measured coupling is an average, and can be far smaller.", "The remaining notes are on the crystal's structure and ground state.", "In a crystal of molecules, the gap in r²SCAN+rVV10 was typically 35 to 45% narrower than by G₀W₀ in our tests."], "caution": "The crystal's structure or ground state is in some doubt; see the notes after the results.", "structure": {"cell": {"a": 5.602, "b": 10.024, "c": 11.788, "beta": 90.81}, "sites": [["C", "8f", 0.0473, 0.079, 0.1891], ["C", "8f", 0.2738, 0.0623, 0.9026], ["H", "8f", -0.0242, 0.1651, 0.1431], ["H", "8f", 0.1303, 0.3874, 0.1653], ["H", "8f", 0.1481, 0.4648, 0.5813], ["H", "8f", 0.2418, 0.0831, 0.1893], ["H", "8f", 0.2831, 0.1256, 0.9775], ["O", "8f", 0.0488, 0.2491, 0.5991], ["N", "8f", 0.0259, 0.0418, 0.8694], ["N", "8f", 0.1282, 0.1407, 0.6328]], "relaxed_in": "r²SCAN+rVV10", "starting_structure": "a measured one from the Crystallography Open Database"}, "values": {"sites": {"C1": {"Vzz_1e21_V_per_m2": 3.21, "asymmetry": 0.45}, "C2": {"Vzz_1e21_V_per_m2": 3.49, "asymmetry": 0.21}, "H1": {"Vzz_1e21_V_per_m2": 2.65, "asymmetry": 0.07, "isotope": "2H", "quadrupole_coupling_size_MHz": 0.183, "highest_NQR_line_MHz": 0.141}, "H2": {"Vzz_1e21_V_per_m2": 2.73, "asymmetry": 0.05, "isotope": "2H", "quadrupole_coupling_size_MHz": 0.189, "highest_NQR_line_MHz": 0.144}, "H3": {"Vzz_1e21_V_per_m2": 2.69, "asymmetry": 0.08, "isotope": "2H", "quadrupole_coupling_size_MHz": 0.186, "highest_NQR_line_MHz": 0.143}, "H4": {"Vzz_1e21_V_per_m2": 2.69, "asymmetry": 0.06, "isotope": "2H", "quadrupole_coupling_size_MHz": 0.186, "highest_NQR_line_MHz": 0.142}, "H5": {"Vzz_1e21_V_per_m2": 2.73, "asymmetry": 0.07, "isotope": "2H", "quadrupole_coupling_size_MHz": 0.189, "highest_NQR_line_MHz": 0.145}, "O": {"Vzz_1e21_V_per_m2": -21.9, "asymmetry": 0.51, "isotope": "17O", "quadrupole_coupling_size_MHz": 13.6, "highest_NQR_line_MHz": 3.89}, "N1": {"Vzz_1e21_V_per_m2": -7.16, "asymmetry": 0.38, "Vzz_axis": "at 86° to its shortest bond (to N)", "isotope": "14N", "quadrupole_coupling_size_MHz": 3.54, "highest_NQR_line_MHz": 2.99}, "N2": {"Vzz_1e21_V_per_m2": -11.3, "asymmetry": 0.17, "Vzz_axis": "at 53° to its shortest bond (to O)", "isotope": "14N", "quadrupole_coupling_size_MHz": 5.6, "highest_NQR_line_MHz": 4.44}}}, "ground_state": {"method": "r²SCAN+rVV10", "program": "dft", "energy_above_hull_meV_per_atom": 402, "magnetic_order": "none"}, "notes_on_the_results": {"notes": ["By Löwdin's projections, N1's p orbital along the axis of Vzz holds 1.48 electrons, and the two across it 1.13 each on average; N2's p orbital along the axis of Vzz holds 1.44 electrons, and the two across it 0.97 each on average. These counts move charge from anions to cations, so they compare only between sites with like neighbours, and to about 0.03 electron. In our tests such counts followed large changes of a gradient, but not always those of about 10%.", "The remaining notes are on the crystal's structure and ground state.", "Its volume ends 14% smaller and its cell's c ends 12% shorter than in the measured structure from which it began. The calculation leaves out thermal and zero-point expansion.", "Another structure of this formula, a measured one (COD 4503129) in space group P-1, made of separate CH₄ON₂ and C₃H₆ON₂ groups, lies 334 meV per atom below the crystal."]}, "run_times": {"this_property": ["r²SCAN+rVV10 single point with electric field gradients (40 atoms, 120 k-points): 11 s on 16 vCPUs (AMD EPYC).", "r²SCAN+rVV10 single point (40 atoms, 120 k-points): 16 s on 16 vCPUs (AMD EPYC).", "Together these used 7.2 vCPU-minutes."]}}